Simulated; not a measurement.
{"formula": "ScZrCS", "space_group": "P-6m2", "property": "orbital make-up of the electronic states", "method": {"name": "r²SCAN, with Löwdin's projections of the states", "program": "our DFT code", "known_error": "In our tests on 61 crystals, our DFT code and VASP agreed within 0.05 eV on a centre and 1 point on a share nine times in ten, but another choice of orbitals often changes a share by 10 to 60% of itself, and typically moves a centre by 0.1 eV, or by 0.3 for an early metal's d and 0.7 for a metal's p."}, "notes": ["Our DFT code projects the states on free atoms' orbitals, made orthogonal by Löwdin's method, and our own script averages over energy, so counts and shares are approximate.", "A shell's centre is the mean energy of the middle 80% of its filled states, over all its element's atoms, and its marks are the means around their 10% and 90% points. Its count includes its share of the bonds, so a formally empty shell has one too.", "Energies are from the Fermi level, and states are counted down to −17 eV. A shell may have gaps between its marks, so its centre is a mean and needn't be a level. Weight in a distant band can pull a mark far out, and the centre too.", "Densities of states are of both spins, and are converged to about 5%, except beside narrow peaks and in dips. Those at the Fermi level are averaged over about 0.1 eV, so beside a steep edge they take in its tail.", "The rest of the states lies in shells that aren't named, such as most elements' outer s, or in no orbital, as between the atoms. Most metals' empty p shells aren't projected on, so their neighbours' counts and shares take in part of that weight.", "The d shell of Sc is wide enough to take in part of the neighbours' states, so its weight in the filled states and at the Fermi level can be too high."], "structure": {"cell": {"a": 3.431, "c": 12.078}, "sites": [["Sc", "2g", 0, 0, 0.3559], ["Zr", "2h", "1/3", "2/3", 0.1518], ["C", "2i", "2/3", "1/3", 0.2497], ["S", "1a", 0, 0, 0], ["S", "1d", "1/3", "2/3", 0.5]], "relaxed_in": "r²SCAN", "starting_structure": "a calculated one from the Open Quantum Materials Database"}, "values": {"filled_shells": {"Sc 3d": {"electrons_per_atom": 1.8, "centre_eV": -3.03, "lower_mark_eV": null, "upper_mark_eV": -0.3}, "Zr 4d": {"electrons_per_atom": 2.9, "centre_eV": null, "lower_mark_eV": null, "upper_mark_eV": -0.6}, "C 2p": {"electrons_per_atom": 3.4, "centre_eV": -2.82, "lower_mark_eV": -4.1, "upper_mark_eV": -2.1}, "S 3p": {"electrons_per_atom": 4.7, "centre_eV": -4.62, "lower_mark_eV": -6.2, "upper_mark_eV": -2.6}}, "states_at_the_fermi_level_per_eV_per_atom": 0.47, "mean_states_per_eV_per_atom_in_ranges_from_the_fermi_level": {"−1.5 to 0 eV": 0.17, "−0.3 to 0 eV": 0.41, "0 to 0.3 eV": 0.48, "0 to 1.5 eV": 0.32}, "shares_at_the_fermi_level_percent": {"Zr 4d": 54, "Sc 3d": 31, "C 2p": 7, "S 3p": 4, "the rest": 5}, "states_at_the_fermi_level_per_eV_per_atom_of_its_element": {"Sc 3d": 0.58, "Zr 4d": 1.02, "C 2p": 0.12, "S 3p": 0.072}}, "ground_state": {"method": "r²SCAN", "program": "our DFT code", "energy_above_hull_meV_per_atom": 44, "magnetic_order": "none"}, "notes_on_the_results": {"notes": ["Part of Zr 4d lies far down, among the s bands, which pull its lower mark down to −9.4 eV, and can pull its centre too, which comes out at −3.67 eV, so neither is given as a value.", "Part of Sc 3d lies far down, among the s bands, which pull its lower mark down to −8.8 eV, so that isn't given as a value.", "Within 1.5 eV of the Fermi level the density of states, per eV and atom and averaged over about 0.1 eV, is highest (0.52) at +1.35 eV. Within 1.5 eV of the Fermi level it is lowest (0.010) at −1.15 eV."]}, "run_times": {"this_property": ["Our DFT code, r²SCAN single point with density of states (8 atoms, 432 k-points, 2,904-point k-mesh for the density of states): 67 s on 4 vCPUs (Intel Xeon)."]}}